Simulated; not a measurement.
{"formula": "Mg5CdS6", "space_group": "C2/m", "property": "point defect", "of": {"defect": "Al on Mg's site", "site": ["Mg", "2a", 0, 0, 0]}, "method": {"name": "r²SCAN supercell at one k-point, searched from several starting structures in PBEsol, corrected for its size, and set against HSE06's band edges", "program": "VASP 6.6.1, with our DFT code for the band edges and the permittivity, and pydefect 0.10.1 for the correction", "known_error": "Twenty donors' levels were 0.15 eV from measured ones on average, but the seven deeper than 0.1 eV were 0.4 off and the worst 1.4; formation energies were 0.5 eV off for Schottky and Frenkel pairs, nearly all in halides, and a like calculation of neutral oxygen vacancies was 0.8 eV off."}, "notes": ["Charges from +1 to −1 were calculated, in a supercell of 48 atoms whose images lie 9.8 Å apart. There, at one mean-value k-point, away from Γ, VASP relaxed twelve defect structures with PBEsol, and then, with r²SCAN, the best at each charge that the defect held. A relaxation stops, often at its first step in the second functional, once it is predicted to gain under 4 meV more in the first or 8 meV in the second, and that gain is counted. One that runs out of steps may have up to 50 meV left. The size correction (after Kumagai and Oba) uses a static permittivity of 16.6 to 16.9 by axis. Of three sites it is on the one that is lowest at a charge of +1, by 0.01 and 0.07 eV in PBEsol. Its other charges were started only there, and on another site its levels may differ.", "The remaining notes are on the crystal's structure and ground state.", "The gap in r²SCAN is typically 20 to 30% too narrow, by our tests."], "caution": "Some of these results are doubtful; see the notes after them.", "structure": {"cell": {"a": 6.436, "b": 11.143, "c": 6.434, "beta": 109.52}, "sites": [["Mg", "2a", 0, 0, 0], ["Mg", "4g", 0, 0.3349, 0], ["Mg", "4h", 0, 0.1674, 0.5], ["Cd", "2d", 0, 0.5, 0.5], ["S", "4i", 0.244, 0, 0.7561], ["S", "8j", 0.2448, 0.1704, 0.2466]], "relaxed_in": "r²SCAN", "starting_structure": "a calculated one from the Alexandria database"}, "values": {"host_band_gap_eV": 3.06, "stable_charges": [1, 0], "transition_levels": [{"charges": "+1/0", "above_valence_band_eV": 3.05, "below_conduction_band_eV": 0.02, "kind": "shallow donor"}], "formation_energy_with_fermi_level_at_valence_band_top_eV": {"+1": -1.48, "0": 1.57}, "formation_energy_with_fermi_level_in_mid_gap_eV": 0.05, "growth_for_these_energies": {"favours_the_defect": "most", "chemical_potentials_from_elements_at_0_K_eV": {"Al": -0.82, "Mg": -1.74}, "in_equilibrium_with": ["the phases into which the crystal would decompose, in its place", "elemental Cd", "solid CdS from the Materials Project", "solid MgS from the Materials Project", "solid CdAl₂S₄ from the Materials Project"]}}, "ground_state": {"method": "r²SCAN", "program": "our DFT code", "energy_above_hull_meV_per_atom": 26, "magnetic_order": "none"}, "notes_on_the_results": {"notes": ["Aligned by the mean electrostatic potential, HSE06's valence-band top lies 0.42 eV below r²SCAN's, and its conduction-band bottom 0.03 eV above r²SCAN's, whose gap is 2.62 eV with the supercell's settings. Unless it is said below, a deep level stays put while those edges move, so its depth changes by that edge's shift.", "The level (+1/0) is shallow: no deeper state of its electron was found by a search that began in PBEsol, and a hydrogen-like model with a calculated band mass of 0.37 free-electron masses binds it by roughly 0.018 eV.", "At a charge of +1, it has 6 S at 2.43 to 2.51 Å, where Mg had 6 S at 2.56 to 2.63 Å.", "These energies put the crystal 26 meV per atom above its competing phases of other formulas, which is within the functional's error, so it is taken as level with them, which narrows the chemical potentials' range or fixes them.", "With the Fermi level at the valence-band top, the formation energy is 4.69 eV at a charge of −1. By these runs that charge is never stable, and in a larger cell the defect may not keep it.", "With the Fermi level less than 1.48 eV above the valence-band top its energy is below zero, so it would form until it had pushed the Fermi level back.", "Only the nearest neighbours are listed, so longer bonds may be left out. HSE06 often makes so wide a gap too narrow, by a few tenths of an eV or, in the widest, by over 2 eV, so levels may lie further from one edge or both than is given, and one just inside the true gap may be missed. The edges' error also passes into the formation energies of charged states, and of those with a shallow or localised carrier."]}, "run_times": {"this_property": ["Our DFT code, r²SCAN single point (12 atoms, 36 k-points): 10 s on 4 vCPUs (AMD EPYC).", "Our DFT code, HSE06 single point with band energies (12 atoms, 36 k-points, bands at 3 k-points): 44 s on 16 vCPUs (AMD EPYC).", "Our DFT code, r²SCAN single point with band energies (12 atoms, 100 k-points, bands at 4 k-points): 17 s on 4 vCPUs (AMD EPYC).", "Our DFT code, r²SCAN DFPT Γ-point phonons, permittivity and Born charges with their ground state (12 atoms, 80 k-points, further k-points of its own for the field's response): 46 s on 16 vCPUs (AMD EPYC).", "pydefect, finite-size charge corrections, 12 runs: 2 to 3 s each on 4 vCPUs (AMD EPYC), summing to 30 s.", "Its runs, timed or not, include those on the perfect crystal, and any on an element, but not those behind its hull of competing phases."]}}